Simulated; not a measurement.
{"formula": "La5NiPb3", "space_group": "P6_3/mcm", "property": "surface energy and work function", "of": {"face": "(0 0 0 1)", "terminations": ["La2Ni, with La3Pb3 at 1.81 Å beneath it as cut", "La3Pb3, with La2Ni at 1.81 Å beneath it as cut"]}, "method": {"name": "r²SCAN on a slab", "program": "dft", "known_error": "In our r²SCAN tests on four faces of Fe and Ni, work functions were 0.25 to 1.0 eV too low, and Fe's mean surface energy matched measurement; other magnets' are untested."}, "notes": ["The slab was started in the crystal's magnetic order, and no other was tried at the face.", "The surface stress is rough: in our test on one face of a metal, it went from 0.8 to 1.9 N/m with the mesh and the thickness.", "The cut breaks 15.0 La–Pb (3.45 to 3.96 Å), 10.0 La–La (3.63 to 4.17 Å) and 3.8 La–Ni (2.91 Å) bonds per nm², for the two new faces together.", "The slab's two sides differ, so its energy and stress are their means, and any pair of numbers is in the order of the terminations.", "The slab is bare and stoichiometric. A learned potential (PET-OMat) chose its cut and starting positions, from which r²SCAN relaxed it, with its middle held. A reconstruction may have been missed, and no other thickness was tried.", "The values leave out spin–orbit coupling."], "caution": "Some of these results are doubtful; see the notes after them.", "values": {"mean_surface_energy_J_per_m2": 0.82, "work_function_eV": [2.51, 3.33], "mean_tensile_surface_stress_averaged_over_directions_N_per_m": -0.1, "outer_atoms_move_out_from_slab_middle_A": [{"La": -0.17, "Ni": -0.54}, {"La": -0.23, "Pb": -0.28}]}, "structure": {"cell": {"a": 9.609, "c": 7.253}, "sites": [["La", "4d", "1/3", "2/3", 0], ["La", "6g", 0.2369, 0, 0.25], ["Ni", "2b", 0, 0, 0], ["Pb", "6g", 0.5981, 0, 0.25]], "relaxed_in": "r²SCAN", "starting_structure": "a calculated one from the Materials Project", "slab": {"atoms": 36, "thickness_A": 14.5, "surface_cell": {"a": 9.61, "b": 9.61, "gamma": 120.0}}}, "ground_state": {"method": "r²SCAN", "program": "dft", "energy_above_hull_meV_per_atom": 42, "magnetic_order": "ferromagnetic", "kind_of_order_is_decided_in_this_method": false}, "notes_on_the_results": {"notes": ["Another cut of this face gives 0.8 J/m², as the mean of its two sides.", "Another cut of this face, which the learned potential puts about as low or lower, wasn't calculated to the end or failed a check.", "The remaining notes are on the crystal's structure and ground state.", "The magnetic order is undecided, since the lowest states are too close to rank with confidence. DFT often gives a metal weak moments that the real one lacks, so this one's may not be real."]}, "run_times": {"this_property": ["The learned potential PET-OMat, first guess at the structure, which DFT may not use (18 atoms): 9 s on 4 vCPUs (Intel Xeon).", "The learned potential PET-OMat, screening and relaxations of candidate slabs, 3 runs (at most 96 atoms): from 1.9 min (1 face) to 7.0 min (12 faces) on 16 vCPUs (AMD EPYC), summing to 11 min.", "r²SCAN relaxation in a fixed cell, 4 runs (spin-polarised, cell with vacuum): from 1.8 min (36 atoms, 20 k-points, 6 steps) to 13 min (72 atoms, 9 k-points, 11 steps) on 16 vCPUs, summing to 22 min.", "r²SCAN relaxation in a fixed cell (72 atoms, 12 k-points, spin-polarised, cell with vacuum, 11 steps): 10 min on 32 vCPUs (AMD EPYC).", "r²SCAN single point, 9 runs (spin-polarised): from 1.8 min (18 atoms, 324 k-points) to 19 min (72 atoms, 24 k-points, cell with vacuum) on 16 vCPUs, summing to 58 min.", "Together these used 30 vCPU-hours.", "These runs were for 5 cuts of its faces together."]}}